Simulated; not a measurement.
{"formula": "Ag3SbSe4", "space_group": "I-42m", "property": "relaxed structure and formation energy", "method": {"name": "r²SCAN+rVV10", "program": "dft", "known_error": "On compounds with a large volume per atom in our tests, it missed measured formation enthalpies by 0.06 eV per atom and volumes by 1.7% on average. Its competing phases and elements may have used any of our builds. Put on one zero, their energies agreed within 0.13 meV per atom in nine of ten, but about one magnetic run in fifty ended in another state."}, "notes": ["A learned potential took the relaxation's first steps, and DFT finished it. No distortion of lower symmetry was looked for, except any that an order of spins or orbitals brings, so the crystal may be unstable against one.", "The values with spin–orbit coupling rest on a further run, with no atom moved. All the others leave it out.", "The hull is built from a list of measured and predicted phases of these elements, in the same method. Most of those were relaxed by a learned potential and then loosely by DFT, which in a few left the potential's cell as it was.", "In our tests the cohesive energies of 22 transition metals missed by 0.4 eV per atom on average, and a compound carries its elements' errors in proportion.", "A label such as Ag1 counts that element's sites, in the structure's order.", "The formation energy is relative to fcc Ag, rhombohedral Sb and trigonal Se.", "r²SCAN+rVV10 puts Cu's and Ag's filled d levels too high, so such a compound's gap is typically 0.6 to 1.1 eV too narrow, and can close."], "caution": "Some of these results are doubtful; see the notes after them.", "values": {"formation_energy_eV_per_atom": -0.116, "energy_above_hull_meV_per_atom": 52, "cohesive_energy_eV_per_atom": 3.01, "band_gap_eV": 0.0, "states_at_fermi_level_per_eV_per_atom": 0.004, "unenhanced_sommerfeld_coefficient_mJ_per_K2_per_mol_of_atoms": 0.01, "density_g_per_cm3": 5.82, "volume_Å3_per_atom": 27.13, "magnetic_order": "none", "formation_energy_with_spin_orbit_eV_per_atom": -0.113, "band_gap_with_spin_orbit_eV": 0.0, "states_at_fermi_level_with_spin_orbit_per_eV_per_atom": 0.0, "dimensions_of_bonding": 3, "is_polar": false, "nearest_neighbours_Å": {"Sb–Se": 2.53, "Ag–Se": 2.61}, "neighbours": {"Ag1": "4 Se at 2.65 Å [AgSe₄ tetrahedron]", "Ag2": "4 Se at 2.61 Å [AgSe₄ tetrahedron]", "Sb": "4 Se at 2.53 Å [SbSe₄ tetrahedron]", "Se": "1 Sb at 2.53 Å and 3 Ag (2 at 2.61 and 1 at 2.65 Å)"}, "lowest_mixture_of_other_formulas": [{"formula": "AgSbSe2", "space_group": "C2/c", "share_of_atoms": 0.5, "formation_energy_eV_per_atom": -0.231, "structure_is_by_analogy": true}, {"formula": "AgSe2", "space_group": "Pa-3", "share_of_atoms": 0.25, "formation_energy_eV_per_atom": -0.088, "structure_is_by_analogy": true}, {"formula": "Ag2Se", "space_group": "P2_12_12_1", "share_of_atoms": 0.25, "formation_energy_eV_per_atom": -0.125, "structure_is_from": "the Materials Project"}], "energy_above_that_mixture_meV_per_atom": 52}, "structure": {"cell": {"a": 6.04, "c": 11.898}, "sites": [["Ag", "2a", 0, 0, 0], ["Ag", "4d", 0, 0.5, 0.25], ["Sb", "2b", 0, 0, 0.5], ["Se", "8i", 0.2414, 0.2414, 0.3765]], "relaxed_in": "r²SCAN+rVV10", "before_relaxation": {"source": "a calculated one from the Alexandria database", "space_group": "I-42m", "cell": {"a": 6.137, "c": 12.102}, "sites": [["Ag", "2a", 0, 0, 0], ["Ag", "4d", 0, 0.5, 0.25], ["Sb", "2b", 0, 0, 0.5], ["Se", "8i", 0.2416, 0.2416, 0.3762]]}}, "notes_on_the_results": {"notes": ["The states at the Fermi level are averaged over about 0.1 eV. The mesh of k-points doesn't resolve so few, so they and the Sommerfeld coefficient are only rough.", "Through its 4 Se, each Ag shares corners with 8 Ag (Ag–Se–Ag 107 to 110°) and 4 Sb. Through its 4 Se, Sb shares corners with 12 Ag.", "Another structure of this formula, one built by analogy with a form of Ag₃PSe₄, in space group Pmn2_1, lies 5 meV per atom below the crystal, which counts as a tie, and has nearly the same volume.", "The relaxed crystal is itself among the listed phases, one built by analogy with a form of Cu₃SbSe₄.", "No lower state came from starting with parallel spins.", "Any gap is under 0.05 eV, as the valence and conduction bands touch or nearly do. They are at most 0.01 eV apart.", "With spin–orbit coupling any gap is at most 0.01 eV."]}, "run_times": {"relaxation_and_ground_state": ["The learned potential PET-MAD, first guess at the structure, which DFT may not use (8 atoms): 11 s on 4 vCPUs (Intel Xeon).", "r²SCAN+rVV10 single point, 5 runs (8 atoms): from 7 s (147 k-points, light settings) to 41 s (147 k-points, spin-polarised, light settings) on 4 vCPUs, summing to 85 s.", "r²SCAN+rVV10 relaxation (8 atoms, 200 k-points, 5 steps): 7 s on 16 vCPUs (AMD EPYC).", "r²SCAN+rVV10 single point with band energies, 2 runs (8 atoms, 200 k-points): 17 s (bands at 112 k-points) and 35 s (bands at 301 k-points) on 16 vCPUs (AMD EPYC).", "r²SCAN+rVV10 single point with band energies (8 atoms, 200 k-points, bands at 10 k-points): 33 s on 4 vCPUs (Intel Xeon).", "r²SCAN+rVV10 single point with density of states (8 atoms, 5×5×5 k-mesh, 10×10×10 k-mesh for the density of states): 10 s on 16 vCPUs (AMD EPYC).", "r²SCAN+rVV10+SOC single point with density of states (8 atoms, 5×5×5 k-mesh, 10×10×10 k-mesh for the density of states): 61 s on 16 vCPUs (AMD EPYC).", "r²SCAN+rVV10+SOC single point with band energies (8 atoms, 5×5×5 k-mesh, bands at 9 k-points): 22 s on 16 vCPUs (AMD EPYC).", "Together these used 49 vCPU-minutes."]}}